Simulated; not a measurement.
{"formula": "C9H16N2O7S", "space_group": "P2_1", "property": "refractive index and optical absorption", "method": {"name": "r²SCAN+rVV10 by independent particles, moved to HSE06's gap, without excitons, local fields, phonons or spin–orbit coupling", "program": "dft", "known_error": "In our tests on three crystals of molecules or rare-gas atoms the refractive index was 6 to 9% too high, partly because their relaxed cells are denser than the measured ones."}, "notes": ["The onsets rest on HSE06's gap, which is too narrow in such crystals, and leave out excitons, which lower a real edge and so take back much of that error, or reverse it. In our two tests, that gap lay 0.3 and 0.4 eV above the measured edge of absorption.", "Coordinates of k are in the reciprocal axes of the conventional cell.", "The remaining notes are on the crystal's structure and ground state.", "In a crystal of molecules, the gap in r²SCAN+rVV10 was typically 35 to 45% narrower than by G₀W₀ in our tests."], "values": {"refractive_index_at_long_wavelengths": 1.6, "electronic_permittivity": 2.56, "refractive_index_at_589_nm": 1.62, "refractive_index_at_589_nm_by_polarisation": {"nearly perpendicular to the ab plane": 1.57, "along b": 1.64, "at 4° from a": 1.65}, "birefringence_at_long_wavelengths": 0.064, "birefringence_at_589_nm": 0.073, "abbe_number": 39, "onset_of_direct_absorption_at_1_per_μm_eV": 5.09, "onset_above_band_gap_eV": 0.18, "onset_of_direct_absorption_at_10_per_μm_eV": 5.09, "direct_absorption_at_589_nm_per_μm": 0, "efficiency_of_an_ideal_solar_cell_0.5_μm_thick_by_direct_absorption_percent": 0.0}, "structure": {"cell": {"a": 6.072, "b": 6.622, "c": 16.689, "beta": 99.79}, "sites": [["C", "2a", 0.0141, -0.0211, 0.4155], ["C", "2a", 0.0049, 0.6008, 0.6606], ["C", "2a", 0.0031, 1, 0.7775], ["C", "2a", 0.1517, 0.0412, 0.2838], ["C", "2a", 0.1475, 0.7574, 0.6787], ["C", "2a", 0.189, 0.0853, 0.843], ["C", "2a", 0.3, 0.8348, 0.6253], ["C", "2a", 0.336, 0.9139, 0.8167], ["C", "2a", 0.5118, 0.6251, 0.4093], ["H", "2a", 0.1097, 1.1082, 0.2237], ["H", "2a", -0.0642, 0.0485, 0.4624], ["H", "2a", 0.0084, 0.1963, 0.9268], ["H", "2a", 0.1141, 0.9584, 0.9494], ["H", "2a", 0.0461, 1.004, 0.0894], ["H", "2a", 0.1897, 0.946, 0.4385], ["H", "2a", 0.0667, 0.3324, 0.5996], ["H", "2a", 0.3211, 0.0892, 0.3104], ["H", "2a", 0.1584, 0.877, 0.2783], ["H", "2a", 0.2928, 0.9263, 0.1094], ["H", "2a", 0.2448, 0.233, 0.8251], ["H", "2a", 0.2788, 0.1586, 0.9665], ["H", "2a", 0.3499, 0.55, 0.399], ["H", "2a", 0.4154, 0.1181, 0.5267], ["H", "2a", 0.496, 0.7811, 0.3889], ["H", "2a", 0.494, 0.9567, 0.7985], ["O", "2a", 0.1456, 0.8956, 0.0781], ["O", "2a", 0.1934, 0.5324, 0.2451], ["O", "2a", 0.1628, 0.6789, 0.9131], ["O", "2a", 0.3422, 0.0318, 0.6395], ["O", "2a", 0.378, 0.7377, 0.5751], ["O", "2a", 0.4485, 0.2848, 0.0468], ["O", "2a", 0.4491, 0.5341, 0.8441], ["N", "2a", 0.1455, 0.0976, 0.9265], ["N", "2a", 0.1508, 0.8712, 0.7505], ["S", "2a", 0.381, 0.7076, 0.8881]], "relaxed_in": "r²SCAN+rVV10", "starting_structure": "a measured one from the Crystallography Open Database"}, "ground_state": {"method": "r²SCAN+rVV10", "program": "dft", "energy_above_hull_meV_per_atom": 209, "magnetic_order": "none"}, "notes_on_the_results": {"notes": ["Every transition is moved up by 0.97 eV, which makes the least direct gap 5.09 eV, as in HSE06. The band gap in HSE06 is 4.92 eV, and without phonons nothing is absorbed between the two.", "The transition across r²SCAN+rVV10's least direct gap, at the zone-boundary point k = (0.5, 0, 0), is weak: its Kane energy 2|p|²/m is 0.51 eV, as a mean over polarisations. The first transition at that point whose mean Kane energy is 1 eV or more lies 2.72 eV higher. But absorption is strong just above that gap, so the transition across the least direct gap doesn't describe the edge.", "Some polarisation reaches 1 per μm at 5.09 eV, and at 5.98 eV all of them do, a spread of 0.89 eV. The first polarisation lies along b and the last at 27° from c, 90° apart. In between, the strongest absorption falls back to 0.01 per μm, at 5.31 eV.", "Up to 12 eV, the mean ε₂, smoothed by 0.1 eV, has 5 peaks, of which the lowest in energy and the most prominent are 1.7 at 6.1 eV, 1.4 at 6.4 eV, 0.74 at 7.3 eV and 1.9 at 10.4 eV."]}, "run_times": {"this_property": ["HSE06 single point with band energies (70 atoms, 9 k-points, bands at 9 k-points): 56 s on 16 vCPUs (AMD EPYC).", "r²SCAN+rVV10 single point with independent-particle optics (70 atoms, 30 k-points, 274 bands, k·p interpolation between the k-points): 46 s on 16 vCPUs (AMD EPYC).", "r²SCAN+rVV10 single point with independent-particle optics (70 atoms, 30 k-points, 1 k-point for the optics, 104 empty bands): 59 s on 16 vCPUs (Intel Xeon).", "Together these used 43 vCPU-minutes."]}}